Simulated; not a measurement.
{"material": "amorphous SiO₂/largely crystalline HfO₂ with an oxide layer of 75% Dy and 25% Nb", "family": "dipole layers between amorphous silica and largely crystalline hafnia", "design": {"dopant": "Dy", "codopant": "Nb", "share": 25}, "added_cations_1e14_per_cm2": {"Dy": 5.44, "Nb": 1.81}, "method": "Learned potentials made this structure. NEP89 quenched the two films, and PET-MAD relaxed them, and then, with every mass set to 25 u, melted the middle of the stack at 5000 K, held it at 3200 K for 4.5 ps, cooled it to 1400 K in 9 ps and then to 100 K, and relaxed it. r²SCAN in our DFT code at 500 eV (PAW, Γ point, dipole correction) then relaxed it for up to 12 steps, towards 0.12 eV/Å. Atoms tagged 0 stayed where the potentials put them, and those tagged 2 moved as one body. The undoped stacks' and crystalline oxides' values were calculated beforehand in our DFT code, with the same PAW files. A threshold shift is the vacuum step of a blank, which is the same stack with a layer of HfO₂, less this stack's. The learned potential is poor for open 4f shells, so it melted Y in place of Dy, and only the DFT relaxation tells the two apart. There Dy is trivalent, with its 4f electrons held in the core, so their levels are left out of the gap.", "check_against_measurements": "This method missed its check: for six elements, differences between mean shifts were 0.32 V off, where 0.25 was allowed and predicting no change gives 0.44. That supports a large change's direction, and not its size. The other quantities are unchecked. Measured with Dy alone, in other stacks: about −0.25 V from a 1 nm cap, of which an unknown share reached the interface (Van Elshocht et al., Journal of Vacuum Science and Technology B 27, 209, 2009). No measured shift was compared for Nb.", "limits": "There is no silicon channel, gate metal or fixed charge, and the layer was put at the interface by hand. The potentials have no explicit long-range electrostatics. PET-MAD's energies favour large dipoles more than r²SCAN's do, so it probably exaggerates differences between layers. The slab's free faces can set its gap. The melt's height is fixed by an assumed volume for each oxide, which the added thickness mostly repeats.", "note": "This is one small glass. Its step scatters from glass to glass by 0.6 to 1.2 V, depending on the layer, so only the mean of many is a prediction. A state's shares are as our DFT code divides it among the atoms, and another division would give other shares.", "caution": "Some of these results are doubtful; see the notes after them.", "zero_of_the_shifts": "The blank only adds HfO₂ to HfO₂, which should shift nothing, yet its vacuum step lies 0.26 ± 0.05 V from that of the stack with no layer, for an unknown cause. So the zero of these shifts is unsure by about that much, and those from the blank were mostly more negative than the measured ones.", "threshold_shift_of_all_cells_V": {"mean": -0.32, "standard_error": 0.066, "cells": 128, "mean_from_the_stack_with_no_layer": -0.056}, "r2SCAN": {"vacuum_step_hafnia_less_silica_eV": -1.715, "slab_gap_eV": 3.636, "highest_filled_state_shares": {"O": 0.95, "Si": 0.03, "Hf": 0.0, "Dy": 0.02, "Nb": 0.0}, "lowest_empty_state_shares": {"O": 0.32, "Si": 0.0, "Hf": 0.04, "Dy": 0.01, "Nb": 0.62}, "threshold_shift_V": 0.449, "largest_force_left_eV_per_angstrom": 0.118, "dopants": {"Dy": {"effective_coordination_number": 5.2, "oxygen_bond_angstrom": 2.259, "share_of_its_oxygens_on_Si": 0.56, "share_of_its_oxygens_on_Hf": 0.41}, "Nb": {"effective_coordination_number": 5.01, "oxygen_bond_angstrom": 1.948, "share_of_its_oxygens_on_Si": 0.18, "share_of_its_oxygens_on_Hf": 0.55}}, "Si_O_Si_bridges": 40, "oxygens_on_one_Si": 16, "O_O_bonds": 0}, "structure_from_the_learned_potentials": {"cell_angstrom": [10.5, 10.5, 29.0], "elements": "O O Si O O O O O O Si Si O Si Si Si O O O Si O O O Si O O O Si Si O O Si O O O Si O Si O O Si O O O O O Si O Si O Si Si O O Si Si Si O O O O O Si O O O O Si Si O O O O Hf O O Hf Hf O O Hf O O O Hf O O O O O O O O O Hf O O O Hf Hf O O Hf O Hf O O Hf O Hf O Hf O O O Hf O Hf Hf O O O O O Hf Hf O Hf Hf Hf Hf O O O O O O Hf O O O O Hf O O O O O O Dy Dy Dy O Nb O O Dy O O O O Dy Dy O O O Nb", "tags": "0111101110000010111110111110000101101110001000100110001101101110110101012112212111112221121122221122211112222121211112222211211211111122112222221111111111111111111111", "positions_angstrom": [[4.499, 5.243, 8.003], [2.178, 2.578, 9.585], [8.24, 4.846, 12.809], [3.366, 8.73, 11.872], [4.627, 5.148, 15.323], [5.368, 9.921, 7.833], [6.605, 4.957, 12.789], [9.624, 10.364, 11.089], [8.352, 9.088, 12.877], [0.792, 3.009, 8.654], [7.914, 2.068, 6.379], [8.447, 5.785, 8.513], [2.76, 0.124, 5.639], [0.438, 2.083, 5.869], [9.086, 6.199, 10.014], [2.792, 8.955, 5.226], [10.022, 1.294, 14.172], [6.057, 8.786, 11.612], [8.929, 2.415, 14.626], [4.801, 7.212, 10.079], [8.983, 7.718, 10.679], [0.823, 3.657, 5.484], [1.493, 6.696, 10.298], [6.194, 0.908, 9.828], [6.364, 9.219, 14.323], [6.352, 2.915, 11.446], [2.548, 1.894, 11.022], [3.788, 9.513, 8.027], [1.086, 4.467, 7.935], [6.609, 2.054, 5.374], [2.963, 7.455, 6.056], [2.654, 5.942, 9.523], [4.731, 3.863, 5.749], [4.116, 1.547, 11.275], [4.242, 5.786, 9.505], [4.02, 1.155, 5.221], [5.424, 4.153, 11.946], [8.8, 3.302, 13.157], [1.419, 8.329, 10.128], [8.201, 5.135, 7.056], [9.337, 1.757, 5.626], [6.716, 5.608, 6.487], [10.134, 2.874, 9.753], [8.079, 3.522, 7.084], [2.84, 0.066, 7.258], [6.01, 0.874, 8.249], [8.689, 5.213, 11.282], [5.057, 2.26, 5.907], [9.622, 5.495, 6.286], [6.803, 9.569, 12.791], [5.734, 1.451, 11.256], [3.342, 8.028, 7.534], [1.396, 0.926, 5.179], [5.08, 5.308, 6.474], [2.461, 9.437, 10.707], [3.295, 0.324, 16.381], [7.493, 1.018, 7.57], [1.806, 0.374, 11.094], [4.282, 3.751, 12.948], [1.676, 6.366, 6.073], [4.852, 4.736, 10.559], [4.745, 7.839, 11.594], [0.152, 6.052, 9.743], [4.261, 6.503, 5.676], [3.548, 9.756, 9.58], [1.176, 5.206, 14.098], [0.707, 5.04, 6.423], [9.519, 8.908, 11.712], [0.707, 1.94, 7.451], [1.756, 2.585, 12.263], [5.08, 1.998, 7.52], [6.46, 0.616, 12.454], [8.876, 4.742, 22.282], [5.28, 10.282, 19.887], [7.06, 10.378, 17.952], [3.624, 2.156, 23.388], [7.124, 2.157, 23.39], [5.374, 7.513, 16.392], [5.373, 6.105, 23.762], [1.721, 9.185, 18.443], [1.872, 10.299, 20.165], [5.358, 7.581, 19.806], [7.227, 7.907, 18.169], [8.896, 9.11, 18.401], [0.12, 8.879, 22.006], [8.877, 3.3, 23.812], [3.624, 8.878, 22.003], [5.335, 2.369, 20.041], [8.706, 9.583, 16.18], [3.628, 6.157, 21.804], [8.836, 2.224, 19.779], [3.093, 0.348, 18.04], [7.118, 8.877, 22.004], [8.869, 9.991, 22.289], [7.122, 6.158, 21.804], [8.87, 0.857, 23.762], [8.917, 7.614, 19.909], [0.048, 6.482, 19.638], [5.372, 9.995, 22.292], [7.129, 3.628, 21.996], [1.873, 3.298, 23.805], [0.142, 1.304, 19.725], [8.52, 5.801, 14.088], [5.401, 3.872, 18.607], [8.863, 5.077, 20.126], [0.125, 6.159, 21.803], [5.377, 4.745, 22.281], [5.373, 0.86, 23.768], [0.121, 7.402, 23.392], [8.729, 10.245, 20.096], [3.623, 7.403, 23.392], [3.463, 8.052, 18.059], [8.868, 8.546, 23.817], [5.403, 5.065, 20.217], [6.924, 10.475, 15.844], [1.865, 5.044, 19.927], [7.187, 6.441, 19.681], [0.123, 2.155, 23.386], [1.872, 6.103, 23.759], [3.627, 3.627, 21.994], [1.872, 0.856, 23.759], [0.12, 0.908, 21.803], [10.448, 5.293, 17.995], [7.027, 1.168, 19.627], [7.119, 7.402, 23.393], [2.012, 4.622, 16.528], [3.706, 6.465, 16.389], [1.872, 9.99, 22.287], [5.448, 8.867, 18.195], [3.59, 6.621, 19.768], [1.804, 7.615, 19.902], [6.849, 2.534, 18.062], [4.882, 10.261, 16.445], [0.397, 2.741, 18.116], [3.63, 0.908, 21.805], [1.872, 8.546, 23.815], [3.569, 1.335, 19.757], [1.873, 2.395, 20.029], [7.12, 0.908, 21.806], [0.125, 3.628, 21.992], [5.37, 8.549, 23.821], [1.876, 4.742, 22.281], [8.873, 6.105, 23.76], [5.375, 3.302, 23.807], [0.068, 10.487, 18.214], [4.876, 6.844, 12.82], [2.877, 7.357, 14.715], [3.56, 2.929, 18.241], [8.761, 3.722, 18.218], [0.024, 9.714, 14.998], [2.853, 3.528, 14.404], [1.746, 6.41, 11.858], [1.442, 7.018, 13.632], [3.149, 1.651, 15.511], [2.015, 9.778, 16.143], [10.289, 5.459, 15.76], [7.554, 1.625, 15.036], [9.269, 3.466, 15.816], [6.991, 5.147, 18.14], [0.324, 8.591, 12.743], [10.158, 1.839, 11.645], [6.162, 6.575, 14.466], [0.103, 7.968, 18.031], [0.208, 7.487, 15.062], [3.89, 5.433, 18.179], [1.857, 3.881, 18.324]]}, "structure_after_r2SCAN": {"cell_angstrom": [10.5, 10.5, 29.0], "elements": "O O Si O O O O O O Si Si O Si Si Si O O O Si O O O Si O O O Si Si O O Si O O O Si O Si O O Si O O O O O Si O Si O Si Si O O Si Si Si O O O O O Si O O O O Si Si O O O O Hf O O Hf Hf O O Hf O O O Hf O O O O O O O O O Hf O O O Hf Hf O O Hf O Hf O O Hf O Hf O Hf O O O Hf O Hf Hf O O O O O Hf Hf O Hf Hf Hf Hf O O O O O O Hf O O O O Hf O O O O O O Dy Dy Dy O Nb O O Dy O O O O Dy Dy O O O Nb", "tags": "0111101110000010111110111110000101101110001000100110001101101110110101012112212111112221121122221122211112222121211112222211211211111122112222221111111111111111111111", "positions_angstrom": [[4.499, 5.243, 8.003], [2.13, 2.618, 9.573], [7.749, 4.94, 12.688], [3.156, 8.839, 11.802], [3.981, 5.121, 15.272], [5.368, 9.921, 7.833], [6.127, 5.015, 12.639], [9.249, 10.507, 10.935], [8.1, 9.164, 12.783], [0.792, 3.009, 8.654], [7.914, 2.068, 6.379], [8.447, 5.785, 8.513], [2.76, 0.124, 5.639], [0.438, 2.083, 5.869], [8.901, 6.28, 9.998], [2.792, 8.955, 5.226], [9.419, 1.367, 13.981], [5.852, 8.634, 11.533], [8.311, 2.478, 14.413], [4.548, 7.138, 10.1], [8.707, 7.844, 10.478], [0.823, 3.657, 5.484], [1.371, 6.755, 10.187], [6.071, 0.92, 9.834], [5.968, 9.106, 14.182], [6.007, 2.892, 11.439], [2.301, 1.856, 10.993], [3.788, 9.513, 8.027], [1.086, 4.467, 7.935], [6.609, 2.054, 5.374], [2.963, 7.455, 6.056], [2.437, 6.014, 9.279], [4.731, 3.863, 5.749], [3.846, 1.457, 11.278], [4.005, 5.755, 9.443], [4.02, 1.155, 5.221], [4.996, 4.084, 11.895], [8.318, 3.398, 12.972], [1.295, 8.37, 9.934], [8.201, 5.135, 7.056], [9.337, 1.757, 5.626], [6.716, 5.608, 6.487], [10.065, 2.926, 9.684], [8.079, 3.522, 7.084], [2.84, 0.066, 7.258], [6.01, 0.874, 8.249], [8.317, 5.375, 11.238], [5.057, 2.26, 5.907], [9.622, 5.495, 6.286], [6.503, 9.486, 12.702], [5.455, 1.409, 11.224], [3.342, 8.028, 7.534], [1.396, 0.926, 5.179], [5.08, 5.308, 6.474], [2.296, 9.477, 10.581], [2.53, 0.354, 16.035], [7.493, 1.018, 7.57], [1.544, 0.371, 10.919], [3.908, 3.66, 12.936], [1.676, 6.366, 6.073], [4.376, 4.63, 10.525], [4.442, 7.82, 11.58], [-0.025, 6.047, 9.938], [4.261, 6.503, 5.676], [3.49, 9.786, 9.559], [0.553, 5.249, 13.746], [0.707, 5.04, 6.423], [9.189, 9.033, 11.503], [0.707, 1.94, 7.451], [1.419, 2.541, 12.182], [5.08, 1.998, 7.52], [6.112, 0.526, 12.416], [7.984, 4.882, 21.915], [4.426, 10.415, 19.572], [6.213, 10.505, 17.631], [2.732, 2.295, 23.02], [6.232, 2.296, 23.022], [4.613, 7.577, 16.176], [4.481, 6.244, 23.395], [0.881, 9.293, 18.085], [1.01, 10.439, 19.794], [4.501, 7.701, 19.462], [6.395, 8.045, 17.85], [8.067, 9.228, 18.075], [-0.772, 9.019, 21.639], [7.985, 3.44, 23.444], [2.732, 9.018, 21.636], [4.481, 2.507, 19.672], [7.956, 9.711, 15.941], [2.736, 6.296, 21.437], [7.966, 2.362, 19.408], [2.354, 0.393, 17.697], [6.226, 9.017, 21.637], [7.976, 10.131, 21.922], [6.23, 6.298, 21.437], [7.977, 0.996, 23.394], [8.068, 7.736, 19.573], [-0.801, 6.61, 19.3], [4.48, 10.134, 21.925], [6.236, 3.768, 21.628], [0.981, 3.437, 23.438], [-0.728, 1.419, 19.357], [7.94, 5.865, 14.001], [4.527, 3.99, 18.215], [7.985, 5.205, 19.743], [-0.768, 6.298, 21.435], [4.484, 4.884, 21.913], [4.48, 0.999, 23.401], [-0.771, 7.541, 23.025], [7.887, 10.393, 19.747], [2.73, 7.542, 23.025], [2.621, 8.139, 17.723], [7.976, 8.686, 23.449], [4.557, 5.18, 19.841], [6.187, 10.598, 15.562], [0.988, 5.167, 19.649], [6.324, 6.557, 19.315], [-0.77, 2.295, 23.019], [0.98, 6.242, 23.391], [2.734, 3.766, 21.627], [0.98, 0.996, 23.392], [-0.772, 1.047, 21.436], [9.715, 5.363, 17.697], [6.169, 1.317, 19.273], [6.226, 7.542, 23.026], [1.224, 4.614, 16.209], [2.98, 6.534, 16.139], [0.98, 10.129, 21.92], [4.607, 8.988, 17.868], [2.716, 6.763, 19.439], [0.936, 7.758, 19.565], [5.989, 2.658, 17.685], [4.106, 10.288, 16.038], [-0.471, 2.824, 17.78], [2.738, 1.047, 21.438], [0.98, 8.685, 23.448], [2.726, 1.46, 19.387], [1.014, 2.527, 19.67], [6.227, 1.048, 21.438], [-0.768, 3.767, 21.625], [4.477, 8.689, 23.454], [0.984, 4.881, 21.913], [7.98, 6.244, 23.393], [4.483, 3.442, 23.44], [-0.76, 10.594, 17.861], [4.434, 6.873, 12.846], [2.261, 7.467, 14.507], [2.701, 3.015, 17.895], [7.904, 3.85, 17.846], [-0.739, 9.714, 14.725], [2.256, 3.587, 14.187], [1.76, 6.532, 11.733], [0.917, 7.069, 13.369], [2.41, 1.694, 15.202], [1.232, 9.833, 15.837], [9.69, 5.512, 15.466], [6.907, 1.727, 14.776], [8.576, 3.551, 15.591], [6.126, 5.29, 17.741], [0.008, 8.648, 12.433], [9.802, 1.964, 11.552], [5.635, 6.501, 14.482], [-0.742, 8.064, 17.676], [-0.426, 7.53, 14.73], [2.948, 5.512, 17.915], [0.974, 3.976, 18.046]]}, "notes_on_the_results": {"known_limit": "Where our DFT code holds a lanthanide's 4f shell in the core, it uses pslibrary's PAW files with an added f projector. That projector was set by agreement with VASP, so a repeat in VASP isn't wholly independent. "}, "run_times": ["melt and quench of 2 cells with the learned potential PET-MAD, 64 runs (166 atoms): 2,020 to 5,031 s each on 4 vCPUs (AMD EPYC, Intel Xeon).", "r²SCAN relaxation in our DFT code, 128 runs (166 atoms): 117 to 952 s each on 16 vCPUs (AMD EPYC, Intel Xeon).", "HSE06 single point in our DFT code, 4 runs (166 atoms): 514 to 1,185 s each on 16 vCPUs (AMD EPYC, Intel Xeon)."]}